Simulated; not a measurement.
{"formula": "AgCuZnGeTe4", "space_group": "I-4", "property": "phonon spectrum", "method": {"name": "harmonic phonons by finite displacements in r²SCAN+rVV10", "program": "The DFT code for the forces and phonopy 4.13 for the dynamical matrices, with our own scripts for the force constants, their interpolation and the sums", "known_error": "In our tests on crystals that r²SCAN makes metals without moments, the entropy at 298 K was typically 2% from the measured one and at worst 13% too low (13 crystals), the highest optical frequency at Γ, without any longitudinal shift, typically 4% and at worst 14% (14), and the zone's boundary wasn't tested. Those tests had phonopy's usual interpolation, and not this one, which hasn't been tested against measurement. It's least sure for the softest sound waves, which it can make too stiff or too soft, and so for the displacements, above all in layers, chains or molecules."}, "notes": ["The force constants are from frozen waves at 4 distinct wavevectors, on a superlattice that is at least 12 Å across.", "The electrons are smeared by 0.15 eV, which weakens any anomaly that comes from the Fermi surface.", "The sums over the modes are given whether or not the crystal survives to each temperature, and leave out anharmonicity, thermal expansion and the electrons' part.", "The k-points can move a metal's low modes far: in our tests a denser mesh raised one by half in one metal, and made a large imaginary one real in another.", "An instability that the Fermi surface causes between the calculated wavevectors could be missed, as could a weak one to a uniform strain.", "The Debye temperature is that of a Debye spectrum with the same mean frequency, and can lie far from the usual one, which rests on the sound waves.", "Wavevectors q are in the reciprocal axes of the conventional cell.", "The values leave out spin–orbit coupling.", "The remaining notes are on the crystal's structure and ground state.", "r²SCAN+rVV10 puts Cu's and Ag's filled d levels too high, so such a compound's gap is typically 0.6 to 1.1 eV too narrow, and can close."], "caution": "Some of these results are doubtful; see the notes after them.", "structure": {"cell": {"a": 6.098, "c": 12.204}, "sites": [["Ag", "2a", 0, 0, 0], ["Cu", "2b", 0, 0, 0.5], ["Zn", "2c", 0, 0.5, 0.25], ["Ge", "2d", 0, 0.5, 0.75], ["Te", "8g", 0.2345, 0.2393, 0.6236]], "relaxed_in": "r²SCAN+rVV10", "starting_structure": "a calculated one from the Open Quantum Materials Database"}, "values": {"has_imaginary_modes": false, "highest_frequency_cm-1": 228, "optical_frequencies_at_gamma_cm-1": [39, 39, 51, 71, 71, 73, 124, 134, 135, 135, 136, 144, 158, 158, 172, 174, 174, 186, 205, 205, 223], "frequencies_at_zone_boundary_cm-1": {"q = (1/2, 1/2, 0)": [29, 33, 37, 39, 39, 48, 62, 66, 105, 110, 122, 123, 141, 148, 156, 158, 159, 168, 175, 181, 184, 207, 212, 220], "q = (0, 0, 1)": [33, 33, 37, 46, 46, 56, 56, 57, 85, 91, 136, 138, 138, 147, 151, 158, 158, 168, 174, 174, 184, 211, 211, 228], "q = (1/2, 0, 1/2)": [36, 40, 44, 51, 58, 62, 69, 72, 89, 97, 117, 125, 137, 143, 153, 162, 164, 165, 176, 178, 182, 209, 210, 214]}, "dispersion_cm-1": {"(ζ, 0, 0)": {"ζ = 0": [0, 0, 0, 39, 39, 51, 71, 71, 73, 124, 134, 135, 135, 136, 144, 158, 158, 172, 174, 174, 186, 205, 205, 223], "ζ = 1/4*": [25, 26, 44, 45, 48, 53, 62, 69, 77, 116, 124, 133, 136, 141, 146, 160, 162, 168, 175, 176, 184, 206, 208, 216], "ζ = 1/2*": [35, 40, 44, 50, 61, 63, 68, 71, 87, 105, 110, 130, 132, 145, 153, 163, 164, 165, 176, 178, 182, 209, 210, 213], "ζ = 3/4*": [34, 37, 42, 50, 53, 57, 61, 64, 92, 94, 120, 134, 136, 146, 154, 161, 162, 166, 176, 176, 183, 210, 212, 220], "ζ = 1": [33, 33, 37, 46, 46, 56, 56, 57, 85, 91, 136, 138, 138, 147, 151, 158, 158, 168, 174, 174, 184, 211, 211, 228]}, "(ζ, ζ, 0)": {"ζ = 0": [0, 0, 0, 39, 39, 51, 71, 71, 73, 124, 134, 135, 135, 136, 144, 158, 158, 172, 174, 174, 186, 205, 205, 223], "ζ = 1/8*": [16, 19, 34, 40, 46, 52, 64, 70, 77, 120, 128, 134, 138, 139, 144, 159, 161, 170, 174, 175, 185, 206, 206, 219], "ζ = 1/4*": [27, 36, 41, 43, 52, 57, 65, 69, 74, 117, 122, 129, 139, 142, 149, 160, 164, 166, 176, 177, 184, 208, 209, 216], "ζ = 3/8*": [32, 37, 40, 42, 49, 50, 55, 69, 93, 116, 120, 125, 140, 146, 154, 159, 160, 167, 176, 179, 183, 208, 211, 218], "ζ = 1/2": [29, 33, 37, 39, 39, 48, 62, 66, 105, 110, 122, 123, 141, 148, 156, 158, 159, 168, 175, 181, 184, 207, 212, 220]}, "(0, 0, ζ)": {"ζ = 0": [0, 0, 0, 39, 39, 51, 71, 71, 73, 124, 134, 135, 135, 136, 144, 158, 158, 172, 174, 174, 186, 205, 205, 223], "ζ = 1/4*": [13, 13, 23, 40, 40, 49, 69, 69, 70, 126, 130, 135, 135, 137, 146, 158, 158, 172, 174, 174, 186, 206, 206, 223], "ζ = 1/2*": [24, 24, 42, 42, 42, 49, 65, 65, 65, 119, 131, 137, 137, 141, 149, 159, 159, 170, 174, 174, 185, 208, 208, 225], "ζ = 3/4*": [31, 31, 39, 44, 44, 59, 59, 59, 69, 105, 135, 138, 138, 145, 151, 159, 159, 169, 174, 174, 184, 210, 210, 227], "ζ = 1": [33, 33, 37, 46, 46, 56, 56, 57, 85, 91, 136, 138, 138, 147, 151, 158, 158, 168, 174, 174, 184, 211, 211, 228]}}, "density_of_states": {"bin_width_cm-1": 20, "percent_of_modes": [0, 9, 16, 9, 2, 7, 9, 12, 18, 4, 12, 1]}, "mean_frequency_cm-1": 122, "mean_frequency_by_element_cm-1": {"Ag": 89, "Cu": 134, "Zn": 128, "Ge": 171, "Te": 114}, "debye_temperature_of_the_mean_frequency_K": 234, "widest_gap_cm-1": 19, "branch_groups": [{"branches": 21, "range_cm-1": [0, 186], "kinetic_energy_percent": {"Te": 53, "Ag": 14, "Cu": 14, "Zn": 14}}, {"branches": 3, "range_cm-1": [205, 228], "kinetic_energy_percent": {"Ge": 70, "Te": 27}}], "zero_point_energy_meV_per_atom": 22.7, "vibrational_free_energy_meV_per_atom": {"50 K": 21, "100 K": 14, "200 K": -13, "298 K": -52, "600 K": -215, "1000 K": -491}, "vibrational_entropy_J_per_K_mol_atoms": {"50 K": 7.9, "100 K": 18.4, "200 K": 33.2, "298 K": 42.6, "600 K": 59.7, "1000 K": 72.4}, "isochoric_heat_capacity_J_per_K_mol_atoms": {"50 K": 11.2, "100 K": 18.9, "200 K": 23.1, "298 K": 24.1, "600 K": 24.7, "1000 K": 24.9}, "isochoric_specific_heat_at_298_K_J_per_g_K": 0.235, "mean_on_site_force_constant_N_per_m": {"Ag": 66, "Cu": 78, "Zn": 73, "Ge": 144, "Te": 121}, "rms_displacement_along_one_axis_at_298_K_Å": {"Ag": 0.157, "Cu": 0.136, "Zn": 0.132, "Ge": 0.107, "Te": 0.115}, "rms_displacement_along_one_axis_at_0_K_Å": {"Ag": 0.051, "Cu": 0.052, "Zn": 0.052, "Ge": 0.044, "Te": 0.041}, "rms_displacement_by_axis_at_298_K_Å": {"Ag": {"c": 0.166, "perpendicular to c": 0.152}, "Cu": {"c": 0.13, "perpendicular to c": 0.138}, "Zn": {"c": 0.135, "perpendicular to c": 0.131}, "Ge": {"c": 0.105, "perpendicular to c": 0.108}, "Te": {"c": 0.112, "perpendicular to c": 0.116}}}, "ground_state": {"method": "r²SCAN+rVV10", "program": "dft", "energy_above_hull_meV_per_atom": 25, "magnetic_order": "none"}, "notes_on_the_results": {"notes": ["For the interpolation, each force constant is shared among its pair's periodic images, with weights that fall as the seventh power of their distance, and the shares are then adjusted to meet Born and Huang's conditions of rotational invariance and zero stress. That leaves the modes at the superlattice's own wavevectors as they were calculated.", "The zone's boundary is listed only where a wave doubles the cell. The softest mode there has 50% of its kinetic energy on Te, 37% on Ag and 12% on Cu, and moves the atoms mostly perpendicular to c. Ag moves furthest.", "It's calculated as a metal, without LO–TO splitting, so if the real crystal has a gap, the top of each band of modes may be too low.", "The dispersion's lines are in the reciprocal axes of the conventional cell, and run from Γ up to the wave that doubles the primitive cell. A point with * is interpolated, which is least sure for the lowest branches, and can make a real mode imaginary, or an imaginary one real."]}, "run_times": {"this_property": ["r²SCAN+rVV10 single point, 59 runs: from 24 s (8 atoms, 8×8×8 k-mesh) to 98 s (16 atoms, 256 k-points) on 16 vCPUs (AMD EPYC), summing to 69 min.", "phonopy, phonon spectrum and thermal properties from given force constants (8 atoms): 2 s on 4 vCPUs (AMD EPYC).", "phonopy, phonon spectrum and thermal properties from given force constants (8 atoms): 1 s on 1 vCPU (Intel Xeon).", "phonopy, phonon density of states from given force constants (8 atoms): 1 s on 1 vCPU (Intel Xeon).", "phonopy, phonon dispersion from given force constants (8 atoms): 1 s on 1 vCPU (Intel Xeon).", "Together these used 18 vCPU-hours."]}}